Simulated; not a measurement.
{"what": "The passage of one Cs atom through monolayer h-BN with a single B vacancy whose 3 rim atoms are replaced by O.", "series": ["Metals through monolayer h-BN with a single B vacancy whose 3 rim atoms are replaced by O (the metal changes)", "Cs through openings in monolayer h-BN (the opening changes)"], "method": "Plane-wave PAW DFT in our DFT code, with a smooth cutoff about 540 eV, Gaussian smearing of 0.01 eV, a dipole correction and a search for lower electronic states at each minimum and top. Structures, and every value that names no other method, are from r²SCAN+rVV10 on Γ alone, at its own lattice constant. The values of HSE06+rVV10, rev-vdW-DF2, RPBE are single points at those structures, and not their own minima or saddles. HSE06's rVV10 has our DFT code's own fitted damping. RPBE has no dispersion. VASP 6.6.1 repeated r²SCAN+rVV10's single points with its own PAW datasets, at 600 eV. The periodic cell is neutral, with one guest, and the sheet free-standing, with no substrate, metal film or field. Energies are static, with no zero-point or thermal terms, and with collinear spin and no spin–orbit coupling.", "search": "The learned potential PET-MAD-S 1.6 proposed the structures: it dropped the atom on up to ten spots of each face (or of one, where they're alike) and put it at 16 random places in the sheet, all within 2.3 Å of the defect's middle, and relaxed 15 ways through, of which 3 had their minima relaxed in DFT. The minima and tops given here were then relaxed in r²SCAN+rVV10, with every atom free and the cell fixed, the tops by a climbing elastic band. The atom was also dropped into the widest channel in r²SCAN+rVV10 itself. The path is the lowest over all those hops, which may be joined through copies by symmetry. Hops that looked far lower than the highest weren't climbed. No path was tried on which the atom stays behind in place of one of the sheet's, so a lower route may exist.", "lab_check": "The barriers are unchecked, as we found no measured one for a metal's passage through a known opening. Against related measurements, mostly on supported sheets or bulk crystals, r²SCAN+rVV10 missed two of our marks. Taking a top under the free atom's energy plus 0.3 eV as passable, it gave 4 of 5 reported outcomes (3 of them inferred with DFT's help), but not the only one that was blocked, Au at bilayer silica. For K on graphene it gave a binding 46% (0.46 eV) stronger, and a height just over 7% lower, than those on graphite, against marks of 25% and 7%. It met our marks on 6 bond lengths in graphene's holes (1.2% off on average; 4 are EXAFS fits of N-doped carbon powders) and on adatoms' sites and magnetism (5 of 6 right, but not Co's site).", "known_errors": "The search can miss a lower path or minimum. A second one, with other random starts and twice the effort, moved 5 of 58 random cases' barriers by over 0.1 eV: one down by 0.4 eV (53%), and four up by 8 to 14%. Another learned potential led DFT to a barrier over 0.1 eV lower in 2 of 27 (by 4 to 5%), and to such a deeper minimum in 1 of 28 (by 7% of its binding). Cells about twice as large moved 10 barriers by 0.05 eV on average (1.5% of their mean, but 45% of the smallest), and their binding energies by up to 7%, though the cases that depend most on the k-mesh weren't among them. In 4 cases VASP, on the same structures, differed by up to 0.02 eV in the barrier (at most 8%) and up to 0.13 eV in the binding energy (29% of that one).", "definitions": "A minimum counts if the guest has pulled none of the sheet's atoms from its place and lies within 3.1 Å of the defect's axis, or else only where no other was found. A landing is the lowest such one that an atom dropped from that side relaxed into, which can lie within the sheet, or at which the proposed paths stopped at over 0.5 Å from the middle on that side, if the way from there has the same top. A barrier is the path's top over that landing, so it leaves out the energy to get away again afterwards. The binding energy is the free atom's and the empty sheet's, less that of the deepest minimum that counts, which needn't lie on the path. A height is over the sheet's middle plane, as that lies about the atom. The solid metal is bcc Cs.", "empty_sheet": {"cell": "O3B35N33", "unstrained_lattice_constant_A": 2.499, "faces_are_alike": true, "widest_straight_channel_radius_to_the_nuclei_A": 1.54, "buckling_A": 0.01, "cell_moment_muB": {"r²SCAN+rVV10": 0.0, "HSE06+rVV10": 0.0, "rev-vdW-DF2": 0.0, "RPBE": 0.0, "r²SCAN+rVV10 in VASP": 0.0}, "highest_filled_and_lowest_empty_level_from_the_upper_vacuum_eV": {"r²SCAN+rVV10": [-6.14, -0.83], "HSE06+rVV10": [-6.69, -1.02]}, "about": "This is the lowest form that was found from starts near the plain cut. One whose atoms have hopped to other sites could be lower.", "largest_move_as_the_opening_relaxed_A": 0.1}, "free_atom_moment_muB": {"r²SCAN+rVV10": 1.0, "HSE06+rVV10": 1.0, "rev-vdW-DF2": 1.0, "RPBE": 1.0, "r²SCAN+rVV10 in VASP": 1.0}, "energies": {"barrier_from_above_eV": {"r²SCAN+rVV10": 7.32, "HSE06+rVV10": 7.54, "rev-vdW-DF2": 7.13, "RPBE": 6.78, "r²SCAN+rVV10 in VASP": 7.37}, "binding_energy_eV": {"r²SCAN+rVV10": 0.52, "HSE06+rVV10": 0.5, "rev-vdW-DF2": 0.53, "RPBE": -0.01, "r²SCAN+rVV10 in VASP": 0.53}, "top_over_the_free_atom_eV": {"r²SCAN+rVV10": 6.8, "HSE06+rVV10": 7.04, "rev-vdW-DF2": 6.61, "RPBE": 6.79, "r²SCAN+rVV10 in VASP": 6.83}, "deepest_minimum_over_the_solid_metal_eV": {"r²SCAN+rVV10": 0.26}, "top_over_the_solid_metal_eV": {"r²SCAN+rVV10": 7.58}, "deepest_minimum_over_an_adatom_on_the_perfect_sheet_eV": {"r²SCAN+rVV10": -0.24, "HSE06+rVV10": -0.22, "rev-vdW-DF2": -0.23, "RPBE": -0.09}, "top_over_an_adatom_on_the_perfect_sheet_eV": {"r²SCAN+rVV10": 7.08, "HSE06+rVV10": 7.32, "rev-vdW-DF2": 6.91, "RPBE": 6.7}}, "agreement": {"barrier_from_above": "The 4 functionals span 0.76 eV (10% of r²SCAN+rVV10's value), and agree on the sign.", "binding_energy": "The 4 functionals span 0.54 eV (104% of r²SCAN+rVV10's value), and differ in sign.", "top_over_the_free_atom": "The 4 functionals span 0.43 eV (6% of r²SCAN+rVV10's value), and agree on the sign."}, "rates": {"about": "log₁₀ of the passages a second of an atom at the upper landing, by Arrhenius's law with an assumed, and not calculated, attempt frequency of 10¹³ per second. It leaves out getting away on the far side, and the atom's leaving by easier ways.", "at_100_C": {"r²SCAN+rVV10": -85.9, "HSE06+rVV10": -88.8, "rev-vdW-DF2": -83.3, "RPBE": -78.6, "spread_in_decades": 10.3}, "at_400_C": {"r²SCAN+rVV10": -41.8, "HSE06+rVV10": -43.5, "rev-vdW-DF2": -40.4, "RPBE": -37.8, "spread_in_decades": 5.7}}, "landing_from_above": {"height_A": 2.84, "nearest_neighbours_A": {"O": [3.18, 3.18, 3.18]}, "guest_hirshfeld_moment_muB": 0.65, "guest_bader_charge_e": 0.27, "largest_move_of_a_sheet_atom_A": 0.13, "cell_moment_muB": {"r²SCAN+rVV10": 1.0, "HSE06+rVV10": 1.0, "rev-vdW-DF2": 0.96, "RPBE": 1.0, "r²SCAN+rVV10 in VASP": 1.0}, "highest_filled_and_lowest_empty_level_from_the_upper_vacuum_eV": {"r²SCAN+rVV10": [-2.24, -1.62], "HSE06+rVV10": [-2.27, -1.77]}}, "top_of_the_path": {"height_A": 0.01, "nearest_neighbours_A": {"O": [2.6, 2.61, 2.75], "N": [2.61, 2.99, 3.19], "B": [2.75, 2.78, 2.81, 3.25, 3.33, 3.44]}, "guest_hirshfeld_moment_muB": 0.04, "guest_bader_charge_e": 0.83, "sheet_bonds_opened": ["B–N from 1.45 to 4.19 Å"], "largest_move_of_a_sheet_atom_A": 2.47, "cell_moment_muB": {"r²SCAN+rVV10": 1.0, "HSE06+rVV10": 1.0, "rev-vdW-DF2": 1.0, "RPBE": 1.0, "r²SCAN+rVV10 in VASP": 1.0}, "highest_filled_and_lowest_empty_level_from_the_upper_vacuum_eV": {"r²SCAN+rVV10": [-5.08, -2.19], "HSE06+rVV10": [-5.77, -2.16]}, "energy_of_bending_the_sheet_alone_eV": 9.4}, "path": {"about": "From above to below, in r²SCAN+rVV10. Energies count from the landing from above, and the images' include the smearing's entropy.", "steps": [{"minimum_eV": 0.0, "height_A": 2.84, "nearest_neighbours_A": {"O": [3.18, 3.18, 3.18]}}, {"hop": "climbed", "top_eV": 7.32, "images_height_A": [2.84, 2.81, 2.69, 2.37, 0.01, -2.18, -2.72, -2.92, -2.84], "images_eV": [0.0, 0.19, 1.99, 4.25, 7.32, 4.83, 2.15, 0.3, 0.0], "images_cell_moment_muB": [1.0, 1.0, 1.0, 1.0, 1.0, 1.0, 1.0, 1.0, 1.0]}, {"minimum_eV": 0.0, "height_A": -2.84, "nearest_neighbours_A": {"O": [3.18, 3.18, 3.18]}}], "crosses_this_far_from_the_axis_A": 1.1, "higher_paths_tops_eV": [7.57, 7.68]}, "structures": {"about": "Cartesian positions in Å, from r²SCAN+rVV10, of the guest and of 24 of the sheet's atoms about its way.", "cell": [[14.996, 0.0, 0.0], [-7.498, 12.987, 0.0], [0.0, 0.0, 14.0]], "empty": ["O 1.34 -0.77 0.00", "B -1.22 2.17 0.00", "O 0.00 1.54 0.00", "N -1.25 3.62 0.00", "B 1.27 -2.14 0.00", "N 2.51 -2.89 0.00", "B 2.49 -0.03 0.00", "N 3.76 -0.73 0.00", "B 1.22 2.17 0.00", "N 2.46 1.42 0.00", "N 1.25 3.62 0.00", "B 3.76 -2.17 0.00", "N -3.76 -0.73 0.00", "B -2.50 -4.33 0.00", "N -1.25 -5.04 0.00", "B -3.76 -2.17 0.00", "N -2.51 -2.89 0.00", "B -2.49 -0.03 0.00", "O -1.34 -0.77 0.00", "B -3.72 2.15 0.00", "N -2.46 1.42 0.00", "B 0.00 -4.30 0.00", "B -1.27 -2.14 0.00", "N 0.00 -2.84 0.00"], "landing_from_above": ["Cs 0.00 0.00 2.90", "O 1.34 -0.77 0.13", "B -1.22 2.18 0.05", "O 0.00 1.55 0.12", "N -1.25 3.62 -0.01", "B 1.28 -2.15 0.05", "N 2.51 -2.89 -0.01", "B 2.50 -0.03 0.05", "N 3.76 -0.73 -0.01", "B 1.22 2.18 0.05", "N 2.46 1.42 0.05", "N 1.25 3.62 -0.01", "B 3.76 -2.17 -0.02", "N -3.76 -0.73 -0.01", "B -2.50 -4.33 -0.01", "N -1.25 -5.04 0.00", "B -3.76 -2.17 -0.02", "N -2.51 -2.89 -0.01", "B -2.50 -0.03 0.05", "O -1.34 -0.77 0.12", "B -3.73 2.15 0.02", "N -2.46 1.42 0.05", "B 0.00 -4.30 0.02", "B -1.28 -2.15 0.05", "N 0.00 -2.84 0.05"], "top_of_the_path": ["Cs -0.47 -0.96 -0.22", "O 1.56 -0.87 1.41", "B -1.23 2.18 -0.58", "O 0.02 1.59 -0.33", "N -1.24 3.61 -0.40", "B 1.43 -2.35 1.26", "N 2.66 -2.97 0.82", "B 2.56 -0.08 0.86", "N 3.82 -0.74 0.63", "B 1.24 2.16 0.07", "N 2.43 1.38 0.46", "N 1.27 3.60 -0.01", "B 3.85 -2.20 0.63", "N -3.84 -0.70 -0.55", "B -2.45 -4.28 -0.35", "N -1.20 -4.92 0.07", "B -3.83 -2.16 -0.50", "N -2.64 -2.89 -0.95", "B -2.83 0.01 -1.26", "O -2.28 -0.80 -2.29", "B -3.74 2.17 -0.50", "N -2.49 1.42 -0.88", "B 0.09 -4.26 0.60", "B -2.17 -2.19 -2.11", "N 0.20 -3.01 1.25"]}, "run_times": ["relaxation with r²SCAN+rVV10 in our DFT code (2 atoms): 4 s on 8 vCPUs (AMD EPYC).", "starting structures, relaxed by the learned potential PET-MAD-S 1.6 (71 atoms): 59 s on 4 vCPUs (AMD EPYC).", "r²SCAN+rVV10 relaxations in our DFT code, with searches for lower electronic states, 7 runs (71 to 72 atoms): 30 to 229 s each on 16 vCPUs (AMD EPYC, Intel Xeon).", "a search for resting places and paths, by the learned potential PET-MAD-S 1.6 (72 atoms): 598 s on 8 vCPUs (Intel Xeon).", "r²SCAN+rVV10 climbing elastic band in our DFT code, with a search for lower electronic states at its top, 3 runs (72 atoms): 636 to 1,060 s each on 16 vCPUs (AMD EPYC, AMD EPYC 9755, Intel Xeon).", "single points in our DFT code, with searches for lower electronic states, by r²SCAN+rVV10, rev-vdW-DF2, RPBE, 4 runs (1 to 72 atoms): 58 to 340 s each on 16 vCPUs (AMD EPYC, AMD EPYC 9755, Intel Xeon).", "HSE06+rVV10 single point in our DFT code, started from r²SCAN+rVV10's, with searches for lower electronic states, 3 runs (1 to 72 atoms): 16 to 19 s each on one H100.", "single points in our DFT code, with searches for lower electronic states, by r²SCAN+rVV10 (71 atoms): 136 s on 16 vCPUs (Intel Xeon).", "HSE06+rVV10 single point in our DFT code, started from r²SCAN+rVV10's, with searches for lower electronic states (71 atoms): 20 s on one H200.", "r²SCAN+rVV10 relaxation of the solid metal in our DFT code (1 atoms): 62 s on 8 vCPUs (Intel Xeon)."]}